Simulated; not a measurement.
{"formula": "Sn4BiSb5", "space_group": "I4/mmm", "property": "optical response and colour of a metal", "method": {"name": "r²SCAN+rVV10", "program": "dft", "known_error": "In our tests on 21 metals, its reflectance near 633 nm missed the measured one by 4 percentage points in the median, but by 19 to 28 in copper, TiN and AuAl₂, and in an earlier test by 38 in VN."}, "notes": ["The spectrum is that of independent particles, without local fields or spin–orbit coupling. The free electrons' damping isn't calculated, but taken as 0.1 eV. The transitions between bands are smeared by 0.1 eV, and their lifetimes, which would smooth peaks and dips, are left out.", "A reflectance is a flat surface's at normal incidence, and the colour is that of its mirror reflection in daylight. They and ε are means over polarisations. The film is free-standing and has that mean ε, and the sunlight is AM1.5G. The sphere is far smaller than the wavelength, and a value for a range is a mean over photon energy.", "The lowest plasmon is taken as the first energy at which ε₁ rises through zero with an ε₂ under 2, or under 5 if that zero is sharp. The strongest peak of energy loss can lie far higher."], "values": {"unscreened_plasma_energy_of_free_electrons_eV": 7.89, "least_unscreened_plasma_energy_over_polarisations_eV": 7.79, "polarisation_of_plasmon_and_onset": "none, as they are those of the mean ε", "lowest_plasmon_eV": 5.06, "interband_onset_eV": null, "reflectance_percent": {"450 nm": 88, "550 nm": 86, "633 nm": 86, "650 nm": 86}, "permittivity_at_633_nm": {"ε1": -38, "ε2": 21}, "interband_ε2": {"0.5 eV": 80, "0.75 eV": 65, "1 eV": 81, "1.25 eV": 49, "1.5 eV": 38, "2 eV": 19, "3 eV": 4.4, "5 eV": 1.6}, "plasmonic_quality_−ε1/ε2_at_633_nm": 1.8, "colour_CIELAB": {"L*": 95, "a*": 0, "b*": -1, "C*": 1}, "sunlight_absorbed_by_an_opaque_piece_percent": 14, "daylight_through_a_10_nm_film_percent": 14, "width_of_hyperbolic_range_eV": 0.0, "absorption_of_a_small_sphere_in_water_um2_per_um3": {"400 to 700 nm": 4.8, "700 to 1350 nm": 1.5}, "mean_interband_ε2_from_800_to_2500_nm": 62}, "structure": {"cell": {"a": 4.36, "c": 30.605}, "sites": [["Sn", "4e", 0, 0, 0.2009], ["Sn", "4e", 0, 0, 0.3999], ["Bi", "2a", 0, 0, 0], ["Sb", "2b", 0, 0, 0.5], ["Sb", "4e", 0, 0, 0.1022], ["Sb", "4e", 0, 0, 0.3003]], "relaxed_in": "r²SCAN+rVV10", "starting_structure": "a calculated one from the Alexandria database"}, "ground_state": {"method": "r²SCAN+rVV10", "program": "dft", "energy_above_hull_meV_per_atom": 21, "magnetic_order": "none"}, "notes_on_the_results": {"notes": ["The free electrons' plasma energy is 7.89 eV (7.8 across c and 8.1 along c). With the transitions between bands, the lowest plasmon lies at 5.06 eV, where the mean ε₁ rises through zero and ε₂, with the free electrons' part, is 2.0. With such a loss a zero counts only if its width is under a fifth of its energy, and this one's width is 0.56 eV. By axis, the lowest plasmons are: 5.07 eV across c and 5.06 eV along c.", "Up to 8 eV, the mean ε₂ of the transitions between bands has a local peak of 7.4 at 6.0 eV. It is already over 1 at 0.3 eV, the lowest energy that is looked at, so no onset is given. But it falls under 1 higher up. Counting only energies below 5 eV, it stays there longest from 4.56 eV, and that stretch ends at 4.77 eV. A clear window, in which it stays under 1 just above the plasmon, is looked for only where the plasmon lies under 5 eV.", "Between 0.5 and 5 eV, a small sphere of it in water absorbs with its most prominent peak at 4.59 eV, where its cross-section for each volume is 464 μm² per μm³ and ε is −3.6 + 1.1i for the polarisation that absorbs most. The sphere's plasmon needs ε₁ near −3.5 and a small ε₂.", "From 5.31 eV to 5.46 eV, ε₁ is negative for one polarisation and positive for another. But to count as hyperbolic it has to be larger in size than ε₂ in both, and no such range is 0.05 eV wide. Within that stretch it comes nearest at 5.36 eV, where ε is 0.32 + 4.1i across c and −0.14 + 4.6i along c."]}, "run_times": {"this_property": ["r²SCAN+rVV10 single point with independent-particle optics (10 atoms, 200 k-points, 154 bands, k·p interpolation between the k-points): 2.6 min on 4 vCPUs (AMD EPYC)."]}}